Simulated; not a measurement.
{"formula": "Ba2CaAuO6", "space_group": "Fm-3m", "property": "orbital make-up of the electronic states", "method": {"name": "r²SCAN, with Löwdin's projections of the states", "program": "our DFT code", "known_error": "In our tests on 61 crystals, our DFT code and VASP agreed within 0.05 eV on a centre and 1 point on a share nine times in ten, but another choice of orbitals often changes a share by 10 to 60% of itself, and typically moves a centre by 0.1 eV, or by 0.3 for an early metal's d and 0.7 for a metal's p."}, "notes": ["Our DFT code projects the states on free atoms' orbitals, made orthogonal by Löwdin's method, and our own script averages over energy, so counts and shares are approximate.", "A shell's centre is the mean energy of the middle 80% of its filled states, over all its element's atoms, and its marks are the means around their 10% and 90% points. Its count includes its share of the bonds, so a formally empty shell has one too.", "What a shell has below the lowest energy that is counted, as in the 2s bands of N, O and F, is left out, so its count can be short.", "Energies are from the Fermi level, and states are counted down to −12 eV, or −17 for Ba 5p. A shell may have gaps between its marks, so its centre is a mean and needn't be a level. Weight in a distant band can pull a mark far out, and the centre too.", "Densities of states are of both spins, and are converged to about 5%, except beside narrow peaks and in dips. Those at the Fermi level are averaged over about 0.1 eV, so beside a steep edge they take in its tail.", "The rest of the states lies in shells that aren't named, such as most elements' outer s, or in no orbital, as between the atoms. Most metals' empty p shells aren't projected on, so their neighbours' counts and shares take in part of that weight.", "The empty d shells of Ba and Ca are projected on for the shares, and not for the counts.", "The d shells of Ba and Ca are wide enough to take in part of the neighbours' states, so their weight at the Fermi level can be too high.", "These states are calculated without spin–orbit coupling, which would split Au 5d and Ba 5p.", "The remaining notes are on the crystal's structure and ground state.", "Without a U, r²SCAN can turn an insulating oxide or halide with moments into a metal.", "r²SCAN can give a metal moments that are too large, or that the real one lacks, and can choose the wrong order."], "structure": {"cell": {"a": 8.414}, "sites": [["Ba", "8c", 0.25, 0.25, 0.25], ["Ca", "4a", 0, 0, 0], ["Au", "4b", 0.5, 0.5, 0.5], ["O", "24e", 0.2656, 0, 0]], "relaxed_in": "r²SCAN", "starting_structure": "a calculated one from the Alexandria database"}, "values": {"filled_shells": {"Ba 5p": {"electrons_per_atom": 5.9, "centre_eV": -10.56, "lower_mark_eV": -10.8, "upper_mark_eV": -10.1}, "Au 5d": {"electrons_per_atom": 7.9, "centre_eV": -5.76, "lower_mark_eV": -6.4, "upper_mark_eV": -1.9}, "O 2p": {"electrons_per_atom": 5.1, "centre_eV": -1.61, "lower_mark_eV": -5.0, "upper_mark_eV": -0.3}}, "states_at_the_fermi_level_per_eV_per_atom": 0.84, "mean_states_per_eV_per_atom_in_ranges_from_the_fermi_level": {"−1.5 to 0 eV": 1.32, "−0.3 to 0 eV": 0.99, "0 to 0.3 eV": 0.33, "0 to 1.5 eV": 0.066}, "shares_at_the_fermi_level_percent": {"O 2p": 84, "Au 5d": 11, "Ba 5d": 2, "the rest": 2}, "states_at_the_fermi_level_per_eV_per_atom_of_its_element": {"Ba 5d": 0.1, "Ca 3d": 0.025, "Au 5d": 0.96, "O 2p": 1.17}}, "ground_state": {"method": "r²SCAN", "program": "our DFT code", "energy_above_hull_meV_per_atom": 75, "magnetic_order": "ferromagnetic"}, "notes_on_the_results": {"notes": ["Within 1.5 eV of the Fermi level the density of states, per eV and atom and averaged over about 0.1 eV, is highest (1.62) at −0.45 eV. It stays above half of that from −1.68 to +0.03 eV, which reaches beyond those 1.5 eV. Within 1.5 eV of the Fermi level it is lowest (0.000) at +1.25 eV."]}, "run_times": {"this_property": ["Our DFT code, r²SCAN single point with density of states, 2 runs (10 atoms, 7×7×7 k-mesh, 14×14×14 k-mesh for the density of states, spin-polarised): 21 to 26 s each on 16 vCPUs (Intel Xeon).", "Of these, the runs added for the analysis of the shells (methods run: r²SCAN) used 5.6 vCPU-minutes.", "Of these, the runs added for the analysis of the Fermi level (methods run: r²SCAN) used 6.9 vCPU-minutes.", "A calculation may also rest on runs that weren't added for it."]}}